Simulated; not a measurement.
{"formula": "Mg2Cd2Te3Se", "space_group": "C2", "property": "point defect", "of": {"defect": "N on Se's site"}, "method": {"name": "r²SCAN+rVV10 supercell at one k-point, searched from several starting structures in PBEsol, corrected for its size, and set against HSE06's band edges", "program": "VASP 6.6.1, with our DFT code for the band edges and the permittivity, and pydefect 0.10.1 for the correction", "known_error": "Twenty-four acceptors' levels were 0.26 eV from measured ones on average, and mostly too deep, and localised holes were up to 0.8 eV too deep; formation energies were 0.5 eV off for Schottky and Frenkel pairs, nearly all in halides, and a like calculation of neutral oxygen vacancies was 0.8 eV off."}, "notes": ["Charges from +1 to −1 were calculated, in a supercell of 48 atoms whose images lie 11.9 Å apart. There, at one mean-value k-point, away from Γ, VASP relaxed eight defect structures with PBEsol, and then, with r²SCAN+rVV10, the best at each charge that the defect held. A relaxation stops, often at its first step in the second functional, once it is predicted to gain under 4 meV more in the first or 8 meV in the second, and that gain is counted. One that runs out of steps may have up to 50 meV left. The size correction (after Kumagai and Oba) uses a static permittivity of 8.5 to 8.6 by axis.", "N₂ is taken as no richer than at 1000 K and 1 bar, and all else is at 0 K.", "Only the nearest neighbours are listed, so longer bonds may be left out.", "The remaining notes are on the crystal's structure and ground state.", "The gap in r²SCAN+rVV10 is typically 20 to 30% too narrow, by our tests.", "With spin–orbit coupling a gap in r²SCAN+rVV10 is usually too narrow, so it needn't be nearer the real one than the gap without."], "caution": "Some of these results are doubtful; see the notes after them.", "structure": {"cell": {"a": 14.217, "b": 6.359, "c": 6.354, "beta": 116.51}, "sites": [["Mg", "4c", 0.1182, 0, 0.3837], ["Cd", "4c", 0.1219, 0.5252, 0.8632], ["Te", "2a", 0, 0.2572, 0], ["Te", "4c", 0.2498, 0.2652, 0.7406], ["Se", "2b", 0, 0.77, 0.5]], "relaxed_in": "r²SCAN+rVV10", "starting_structure": "a calculated one from the Open Quantum Materials Database"}, "values": {"host_band_gap_eV": 2.32, "stable_charges": [0, -1], "further_charges_may_be_stable": true, "transition_levels": [{"charges": "0/-1", "above_valence_band_eV": 0.33, "below_conduction_band_eV": 1.99}], "formation_energy_with_fermi_level_at_valence_band_top_eV": {"0": 2.54, "-1": 2.87}, "formation_energy_with_fermi_level_in_mid_gap_eV": 1.71, "growth_for_these_energies": {"favours_the_defect": "most", "chemical_potentials_from_elements_at_0_K_eV": {"N": -1.03, "Se": -1.92}, "in_equilibrium_with": ["the phases into which the crystal would decompose, in its place", "elemental Cd", "N₂ gas at 1000 K and 1 bar", "solid CdTe from the Materials Project", "solid MgSe from the Materials Project", "solid MgTe from the Materials Project"]}, "unpaired_electrons": {"0": 1, "-1": 0}}, "ground_state": {"method": "r²SCAN+rVV10", "program": "our DFT code", "energy_above_hull_meV_per_atom": 42, "magnetic_order": "none"}, "notes_on_the_results": {"notes": ["Aligned by the mean electrostatic potential, HSE06's valence-band top lies 0.26 eV below r²SCAN+rVV10's, and its conduction-band bottom 0.11 eV above r²SCAN+rVV10's, whose gap is 1.95 eV with the supercell's settings. These values leave out spin–orbit coupling, which narrows the ground state's gap by 0.20 eV. Unless it is said below, a deep level stays put while those edges move, so its depth changes by that edge's shift.", "At the level (0/−1) the hole is localised on a single Te (one with 2 Cd and 2 Mg neighbours), though it is at the point of spreading. Its energy is taken from the orbital that it empties, in the distorted cell with that orbital filled, since r²SCAN would spread it out, and moves with the valence-band top from r²SCAN to HSE06. In our tests holes that spread this far over their neighbours came out 0.2 to 0.3 eV too deep in a cell of the usual size. So this acceptor may really be shallow. It isn't known whether the defect can turn positive, since no starting structure put a second hole into the first one's distortion.", "At a charge of −1, it has 2 Mg at 2.01 Å and 2 Cd at 2.20 Å, where Se had 2 Mg at 2.57 Å and 2 Cd at 2.68 Å. At a charge of 0 the defect has the localised hole. 46% of its orbital is on one Te, with 16% in all on two more Te, up to 4.4 Å away. The first Te's 2 bonds to Mg, of 2.78 Å, lengthen by between 0.03 and 0.08 Å, and its 2 bonds to Cd, of 2.83 to 2.92 Å, lengthen by between 0.07 and 0.39 Å. The Te moves 0.20 Å relative to those neighbours.", "These energies put the crystal 42 meV per atom above its competing phases of other formulas, so it is taken as level with them, which narrows the chemical potentials' range or fixes them.", "The following capture's numbers are only for information, and aren't settled, since the carrier is loosely trapped, and in GaN such a one's emission came out 0.8 eV too low. At a charge of 0 the defect can capture an electron from the conduction-band bottom, which frees 1.99 eV. The atoms then move, by 4.4 amu^½ Å in mass-weighted distance, and give 0.34 eV to phonons, so the emission peaks at 1.66 eV. Of that relaxation, 0.07 eV is the correction for the cell's size, mostly for the ions' polarisation beyond it. The motion and its forces are only those within the cell. By the forces that set off that motion, the phonons' mean energy is 19 meV, and so the Huang–Rhys factor is 17. That makes the band 0.19 eV wide at half its height in the cold, and 0.32 eV at 300 K. The two states' parabolas cross 2.0 eV up, which is the classical barrier to capture without light. Any error in HSE06's gap passes into these energies.", "At a charge of +1 at least one starting structure didn't settle, or rearranged the whole cell, and is left out."]}, "run_times": {"this_property": ["Our DFT code, r²SCAN single point, 2 runs (8 atoms): 16 s (32 k-points) and 25 s (147 k-points) on 4 vCPUs (Intel Xeon).", "Our DFT code, r²SCAN single point with band energies, 2 runs (8 atoms, 32 k-points): 8 s (bands at 5 k-points) and 28 s (bands at 85 k-points) on 4 vCPUs (Intel Xeon 6975P-C).", "Our DFT code, HSE06 single point (8 atoms, 32 k-points): 58 s on 16 vCPUs (AMD EPYC).", "Our DFT code, r²SCAN single point with band energies (8 atoms, 75 k-points, bands at 4 k-points): 17 s on 4 vCPUs (AMD EPYC).", "Our DFT code, r²SCAN DFPT Γ-point phonons, permittivity and Born charges with their ground state (8 atoms, 60 k-points, 6×6×6 k-mesh for the density and further k-points of its own for the field's response): 1.8 min on 16 vCPUs (AMD EPYC).", "pydefect, finite-size charge corrections, 11 runs: 2 to 3 s each on 4 vCPUs (AMD EPYC), summing to 32 s.", "Its runs, timed or not, include those on the perfect crystal, and any on an element, but not those behind its hull of competing phases."]}}